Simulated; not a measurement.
{"formula": "Zr8CN2", "space_group": "C2/m", "property": "plasma frequency and Fermi velocity", "method": {"name": "r²SCAN", "program": "The DFT code and BoltzTraP2 26.3.1", "known_error": "In our tests on 28 metals, its plasma frequencies missed the measured ones by 13% in the median and were mostly too high, most of all in the magnets Fe and FeSn, at 1.7 and 2.6 times the measured."}, "notes": ["BoltzTraP2 interpolated the bands from 2038 irreducible k-points. The sums over the Fermi surface are at 300 K, without spin–orbit coupling. The plasma frequency is Drude's, unscreened. All electrons are taken to have one mean free path λ, which isn't calculated. Correlations that make electrons heavier are left out."], "structure": {"cell": {"a": 10.392, "b": 7.702, "c": 4.95, "beta": 90.68}, "sites": [["Zr", "4i", 0.1779, 0, 0.742], ["Zr", "4i", 0.3937, 0, 0.248], ["Zr", "8j", 0.1036, 0.21, 0.2399], ["C", "2a", 0, 0, 0], ["N", "4i", 0.3897, 0, 0.7476]], "relaxed_in": "r²SCAN", "starting_structure": "a calculated one from the Alexandria database"}, "values": {"plasma_frequency_eV": 2.13, "rms_fermi_velocity_1e5_m_per_s": 2.74, "resistivity_times_mean_free_path_1e-16_ohm_m2": 32.0, "lowest_plasma_frequency_eV": 2.05, "highest_plasma_frequency_eV": 2.26, "resistivity_times_mean_free_path_along_best_axis_1e-16_ohm_m2": 28.9, "resistivity_times_mean_free_path_along_worst_axis_1e-16_ohm_m2": 34.9}, "ground_state": {"method": "r²SCAN", "program": "dft", "energy_above_hull_meV_per_atom": 80, "magnetic_order": "none"}, "notes_on_the_results": {"notes": ["The plasma frequency is 2.26 eV at 29° from [10−1], 2.09 at 10° from [101] and 2.05 along b, with a root mean square of 2.13. On their own k-mesh, these sums have 0.42 states per eV and atom at the Fermi level.", "The resistivity times λ is 28.9 × 10⁻¹⁶ Ω m² at 30° from c, 32.9 at 5° from [101] and 34.9 along b, with a harmonic mean of 32.0."]}, "run_times": {"this_property": ["r²SCAN single point with band energies, 8 runs (11 atoms, 240 k-points): from 11 s (bands at 109 k-points) to 33 s (bands at 1,019 k-points) on 16 vCPUs (AMD EPYC), summing to 2.8 min.", "BoltzTraP2, band interpolation and Boltzmann transport, 4 runs (11 atoms, 7 bands): from 3 s (109 irreducible k-points) to 17 s (2,038 irreducible k-points) on 4 vCPUs (Intel Xeon), summing to 29 s.", "Together these used 46 vCPU-minutes."]}}